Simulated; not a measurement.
{"material": "amorphous Si₂Ta₂O₉ on Ge", "family": "amorphous insulators on silicon, germanium and other cubic channels", "design": {"channel": "Ge", "host": "Si", "guest": "Ta", "share": 0.5, "nitrogen": 0}, "what": "one periodic stack of amorphous Si₂Ta₂O₉ and Ge(001), with two interfaces", "formula": "Ta20Ge88O106Si20", "method": "A stack is periodic, with two abrupt interfaces on Ge(001), and has no native oxide, interlayer, hydrogen or fixed charge. The insulator has just enough extra anions to take the electrons of the faces' cut bonds. The insulator was melted and quenched between the faces by the learned potential PET-MAD, with every mass set to 25 u, under restraints that keep the channel whole, its back bonds free of anions, the anions apart and the film unpolarised. Then r²SCAN relaxed it for up to about eight steps at one k-point, with the channel's inner planes held, and lined up the two sides by the potentials at their atoms. The insulator's edges are medians over 6 cells of the glass alone, which PET-MAD quenched and r²SCAN relaxed. They are from PBE0 with 1/ε∞ of exact exchange, in one snapshot of PET-MAD's zero-point and 300 K vibrations. The channel's edges are HSE06's at r²SCAN's lattice, with the valence edge raised as spin–orbit coupling raises r²SCAN's. The code is our DFT code, but for the channel's lattice and spin–orbit shift and the glass's ε∞, which are VASP's.", "check_against_measurements": {"summary": "This method failed its check, against internal photoemission from one group on 12 channels and photoemission from seven groups on silicon. Between channels, a change in the insulator's conduction edge over the channel's valence edge was 0.68 eV off (root mean square), where 0.5 was allowed and predicting no change gives 0.70. A change of insulator was 0.69 eV off for electrons, against 0.64, and 0.87 for holes, against 0.92. Without silica, both were about twice as far off as predicting no change. Against internal photoemission, the conduction edges of insulators other than silica lay 0.5 eV too low on silicon, on average, and 0.5 eV too high on germanium. Barriers for holes were 0.7 eV too high on average, and Al₂O₃'s and HfO₂'s on silicon 0.9 to 2.3 eV too high. Nine of the alloy channels weren't compared, SiGe among them. The channel's gap, which the barrier for electrons subtracts, is unchecked, as are the density, the permittivity and the bonds.", "properties": {}}, "caveats": ["The potential feels no long-range field, and it sets where the ions near the interface end up, and so the interface's dipole. Melting eight pairs again in r²SCAN moved their mean barriers by up to 0.7 eV, and the standard errors leave that out.", "A stack has a gap if r²SCAN gives it over 0.3 eV at its one k-point. The others are averaged in, and the mean is unsound if they are the majority.", "By our own rule, a cell is partly crystallised if its cations' strongest Bragg peak is over half a perfect crystal's. Glassy ones have 0.15 to 0.4 of it, and some lie between.", "The hybrid's gaps of these glasses can miss those of real films by about 2 eV either way. Silica's is 9.9 eV against a measured 8.9 (Afanas'ev and Stesmans, 2000)."], "this_stack": {"electron_barrier_ev": 2.219, "hole_barrier_ev": 3.92, "r2scan_gap_at_one_k_point_ev": 0.796}, "mean_of_all_stacks": {"electron_barrier_ev": 1.93, "hole_barrier_ev": 4.209, "percent_with_a_gap": 100.0}, "partly_crystallised": false, "strongest_bragg_peak_of_the_cations": 0.276, "mean_atom_of_the_channel_faces": {"bonds_to_insulator_anions": 2.062, "bonds_to_insulator_cations": 0.0, "bonds_along_the_face": 0.0, "share_with_under_four_bonds": 0.0}, "largest_force_left_ev_angstrom": 0.076, "quench_ps": 13.8, "structure_from_learned_potential": {"lattice_angstrom": [[11.361, 0.0, 0.0], [0.0, 11.361, 0.0], [0.0, 0.0, 33.188]], "sites_fractional": [["Ge", 0.9855, 0.9828, 0.428], ["Ge", 0.2715, 0.2779, 0.4395], ["Ge", 0.003, 0.5366, 0.4319], ["Ge", 0.23, 0.7248, 0.4299], ["Ge", 0.5172, 0.0091, 0.4311], ["Ge", 0.7279, 0.2342, 0.4255], ["Ge", 0.4909, 0.4859, 0.4254], ["Ge", 0.7795, 0.7738, 0.4233], ["Ge", 0.1197, 0.3784, 0.3942], ["Ge", 0.3672, 0.1244, 0.3922], ["Ge", 0.1295, 0.8741, 0.3871], ["Ge", 0.3719, 0.6229, 0.3855], ["Ge", 0.629, 0.3781, 0.3829], ["Ge", 0.8768, 0.1256, 0.3865], ["Ge", 0.6252, 0.8766, 0.3855], ["Ge", 0.8814, 0.6326, 0.3809], ["Ge", 0.0032, 0.254, 0.3458], ["Ge", 0.2515, 0.002, 0.345], ["Ge", 0.0072, 0.7562, 0.3411], ["Ge", 0.2445, 0.496, 0.3447], ["Ge", 0.4958, 0.2473, 0.3447], ["Ge", 0.7509, 0.0016, 0.3428], ["Ge", 0.4992, 0.7494, 0.3439], ["Ge", 0.7533, 0.503, 0.342], ["Ge", 0.125, 0.125, 0.2995], ["Ge", 0.375, 0.375, 0.2995], ["Ge", 0.125, 0.625, 0.2995], ["Ge", 0.375, 0.875, 0.2995], ["Ge", 0.625, 0.125, 0.2995], ["Ge", 0.875, 0.375, 0.2995], ["Ge", 0.625, 0.625, 0.2995], ["Ge", 0.875, 0.875, 0.2995], ["Ge", 0.0, 0.0, 0.2567], ["Ge", 0.25, 0.25, 0.2567], ["Ge", 0.0, 0.5, 0.2567], ["Ge", 0.25, 0.75, 0.2567], ["Ge", 0.5, 0.0, 0.2567], ["Ge", 0.75, 0.25, 0.2567], ["Ge", 0.5, 0.5, 0.2567], ["Ge", 0.75, 0.75, 0.2567], ["Ge", 0.125, 0.375, 0.2139], ["Ge", 0.375, 0.125, 0.2139], ["Ge", 0.125, 0.875, 0.2139], ["Ge", 0.375, 0.625, 0.2139], ["Ge", 0.625, 0.375, 0.2139], ["Ge", 0.875, 0.125, 0.2139], ["Ge", 0.625, 0.875, 0.2139], ["Ge", 0.875, 0.625, 0.2139], ["Ge", 0.0, 0.25, 0.1712], ["Ge", 0.25, 0.0, 0.1712], ["Ge", 0.0, 0.75, 0.1712], ["Ge", 0.25, 0.5, 0.1712], ["Ge", 0.5, 0.25, 0.1712], ["Ge", 0.75, 0.0, 0.1712], ["Ge", 0.5, 0.75, 0.1712], ["Ge", 0.75, 0.5, 0.1712], ["Ge", 0.125, 0.125, 0.1284], ["Ge", 0.375, 0.375, 0.1284], ["Ge", 0.125, 0.625, 0.1284], ["Ge", 0.375, 0.875, 0.1284], ["Ge", 0.625, 0.125, 0.1284], ["Ge", 0.875, 0.375, 0.1284], ["Ge", 0.625, 0.625, 0.1284], ["Ge", 0.875, 0.875, 0.1284], ["Ge", 0.0035, 0.0003, 0.0856], ["Ge", 0.2528, 0.2529, 0.083], ["Ge", 0.0024, 0.4977, 0.0855], ["Ge", 0.2499, 0.7537, 0.0835], ["Ge", 0.4997, 0.9986, 0.0862], ["Ge", 0.7591, 0.2457, 0.0869], ["Ge", 0.4998, 0.4959, 0.086], ["Ge", 0.7516, 0.7503, 0.088], ["Ge", 0.1126, 0.367, 0.0399], ["Ge", 0.3876, 0.1258, 0.0416], ["Ge", 0.1216, 0.8808, 0.04], ["Ge", 0.3732, 0.6161, 0.0428], ["Ge", 0.6282, 0.3648, 0.0475], ["Ge", 0.8849, 0.1273, 0.0427], ["Ge", 0.6264, 0.8707, 0.0468], ["Ge", 0.8725, 0.6264, 0.0466], ["Ge", 0.026, 0.2122, 0.9906], ["Ge", 0.2466, 0.0237, 0.9991], ["Ge", 0.0017, 0.7335, 0.9986], ["Ge", 0.2206, 0.5206, 0.0003], ["Ge", 0.5503, 0.2162, 0.0018], ["Ge", 0.748, 0.999, 0.0065], ["Ge", 0.5255, 0.7226, 0.0055], ["Ge", 0.7339, 0.5074, 0.0086], ["O", 0.0352, 0.6403, 0.5954], ["O", 0.2206, 0.8521, 0.7646], ["O", 0.4354, 0.1357, 0.9187], ["O", 0.8027, 0.4451, 0.9663], ["O", 0.1285, 0.1937, 0.8952], ["Ta", 0.0116, 0.3166, 0.8931], ["O", 0.3125, 0.1624, 0.7561], ["O", 0.9825, 0.2208, 0.7678], ["O", 0.5084, 0.8164, 0.8255], ["O", 0.506, 0.6444, 0.6634], ["O", 0.8816, 0.8763, 0.4441], ["Si", 0.9475, 0.5769, 0.6277], ["O", 0.705, 0.3593, 0.7298], ["Si", 0.9966, 0.0964, 0.792], ["O", 0.0817, 0.8555, 0.6159], ["O", 0.7103, 0.51, 0.6698], ["Ta", 0.8805, 0.7325, 0.7117], ["O", 0.71, 0.9675, 0.6521], ["O", 0.5104, 0.8834, 0.6949], ["Ta", 0.1491, 0.5548, 0.8356], ["O", 0.1038, 0.1041, 0.8241], ["O", 0.5834, 0.5445, 0.5907], ["O", 0.9976, 0.2116, 0.6202], ["Si", 0.5129, 0.8467, 0.7782], ["Si", 0.1102, 0.8989, 0.7375], ["O", 0.0059, 0.5651, 0.8051], ["O", 0.6373, 0.0705, 0.7258], ["O", 0.1906, 0.0851, 0.6159], ["O", 0.1113, 0.4039, 0.8543], ["O", 0.5391, 0.301, 0.9571], ["O", 0.3303, 0.8332, 0.6416], ["O", 0.0318, 0.8082, 0.9487], ["O", 0.9122, 0.5315, 0.4756], ["Ta", 0.322, 0.3221, 0.7594], ["O", 0.034, 0.7825, 0.7293], ["Si", 0.033, 0.3233, 0.7391], ["O", 0.0381, 0.0001, 0.7593], ["Si", 0.6948, 0.2604, 0.515], ["O", 0.2501, 0.2792, 0.4918], ["O", 0.1599, 0.9487, 0.6936], ["O", 0.6968, 0.2296, 0.8145], ["Si", 0.817, 0.6172, 0.4986], ["Ta", 0.4817, 0.1106, 0.7388], ["O", 0.0521, 0.1048, 0.5516], ["O", 0.7299, 0.7473, 0.6839], ["O", 0.1738, 0.1614, 0.9916], ["O", 0.891, 0.2289, 0.8725], ["O", 0.6849, 0.9979, 0.5755], ["Ta", 0.5513, 0.5239, 0.5296], ["Si", 0.3667, 0.0141, 0.9102], ["O", 0.3019, 0.9786, 0.952], ["O", 0.7227, 0.5502, 0.5253], ["O", 0.6401, 0.8405, 0.7583], ["O", 0.6378, 0.0024, 0.8444], ["Si", 0.103, 0.175, 0.5898], ["Ta", 0.4464, 0.4663, 0.8525], ["O", 0.3532, 0.3815, 0.8103], ["O", 0.4918, 0.939, 0.478], ["O", 0.5119, 0.2621, 0.7612], ["Ta", 0.9405, 0.9533, 0.93], ["O", 0.0493, 0.8814, 0.536], ["O", 0.8253, 0.3003, 0.6653], ["O", 0.411, 0.1841, 0.5491], ["O", 0.6494, 0.1217, 0.5096], ["O", 0.0989, 0.6533, 0.8762], ["Si", 0.9005, 0.5222, 0.7768], ["O", 0.6555, 0.1957, 0.8942], ["O", 0.6512, 0.8, 0.8857], ["Ta", 0.3201, 0.305, 0.5449], ["O", 0.1533, 0.6714, 0.9966], ["O", 0.4244, 0.1378, 0.6844], ["Ta", 0.687, 0.9146, 0.7061], ["Si", 0.8751, 0.5328, 0.9358], ["Si", 0.1415, 0.073, 0.8699], ["Si", 0.5323, 0.2365, 0.9132], ["O", 0.4976, 0.6932, 0.53], ["O", 0.1206, 0.6282, 0.4491], ["O", 0.613, 0.1313, 0.4323], ["Si", 0.7188, 0.9023, 0.609], ["O", 0.8451, 0.8991, 0.7214], ["O", 0.3698, 0.3247, 0.6159], ["O", 0.6021, 0.3577, 0.5271], ["O", 0.4564, 0.9786, 0.7721], ["O", 0.8209, 0.9041, 0.9715], ["O", 0.9506, 0.4386, 0.7413], ["Si", 0.2795, 0.723, 0.758], ["O", 0.8186, 0.6109, 0.6099], ["O", 0.9813, 0.5987, 0.959], ["O", 0.47, 0.3354, 0.8838], ["O", 0.0081, 0.3139, 0.9507], ["O", 0.1742, 0.2867, 0.5746], ["O", 0.3087, 0.5499, 0.8609], ["O", 0.2759, 0.0295, 0.873], ["Si", 0.962, 0.3114, 0.6522], ["Ta", 0.4123, 0.7579, 0.6838], ["Ta", 0.6655, 0.3591, 0.7849], ["O", 0.5348, 0.5376, 0.472], ["O", 0.8592, 0.0056, 0.5243], ["O", 0.3986, 0.3663, 0.437], ["Ta", 0.6586, 0.6265, 0.6296], ["O", 0.8207, 0.0017, 0.895], ["O", 0.4656, 0.9245, 0.8943], ["Ta", 0.6199, 0.6772, 0.921], ["O", 0.98, 0.0809, 0.9589], ["O", 0.0433, 0.2889, 0.6921], ["O", 0.8398, 0.6352, 0.755], ["O", 0.7643, 0.2941, 0.473], ["Ta", 0.9698, 0.7782, 0.571], ["O", 0.8736, 0.0669, 0.8143], ["O", 0.6466, 0.1019, 0.9842], ["O", 0.3679, 0.3813, 0.7066], ["O", 0.5386, 0.5711, 0.8893], ["O", 0.5961, 0.3158, 0.6609], ["O", 0.3409, 0.8875, 0.5528], ["O", 0.8547, 0.8597, 0.5996], ["O", 0.2751, 0.6888, 0.7101], ["O", 0.954, 0.6431, 0.6713], ["O", 0.2294, 0.5233, 0.9467], ["O", 0.4253, 0.7486, 0.7562], ["O", 0.5625, 0.4682, 0.8102], ["Ta", 0.1973, 0.935, 0.6388], ["O", 0.7864, 0.2167, 0.5519], ["Ta", 0.4118, 0.8241, 0.5114], ["O", 0.7415, 0.6986, 0.4674], ["Si", 0.7478, 0.0784, 0.542], ["O", 0.9224, 0.4638, 0.8974], ["O", 0.5158, 0.7671, 0.9544], ["O", 0.0427, 0.0364, 0.4746], ["O", 0.1622, 0.3617, 0.7562], ["O", 0.8912, 0.7036, 0.5293], ["Si", 0.0015, 0.0097, 0.5205], ["Si", 0.5648, 0.8927, 0.8621], ["O", 0.2361, 0.6257, 0.7892], ["Ta", 0.4343, 0.2941, 0.6629], ["O", 0.6398, 0.7844, 0.6085], ["Si", 0.7138, 0.3741, 0.6811], ["O", 0.2796, 0.7604, 0.923], ["O", 0.7789, 0.6323, 0.922], ["O", 0.9815, 0.4413, 0.6335], ["O", 0.2916, 0.774, 0.4756], ["Ta", 0.1579, 0.6737, 0.9309], ["O", 0.6286, 0.6081, 0.9843], ["O", 0.0577, 0.9703, 0.8884], ["Ta", 0.7617, 0.1145, 0.8561], ["O", 0.7993, 0.4489, 0.8002], ["O", 0.3998, 0.4539, 0.5405]]}, "structure_after_r2scan": {"lattice_angstrom": [[11.361, 0.0, 0.0], [0.0, 11.361, 0.0], [0.0, 0.0, 33.188]], "sites_fractional": [["Ge", 0.9743, 0.9781, 0.4239], ["Ge", 0.2617, 0.2804, 0.435], ["Ge", 0.9964, 0.5354, 0.4284], ["Ge", 0.2194, 0.7263, 0.4304], ["Ge", 0.5043, 0.0052, 0.4328], ["Ge", 0.7172, 0.2293, 0.4251], ["Ge", 0.4801, 0.4843, 0.4228], ["Ge", 0.7714, 0.7692, 0.4199], ["Ge", 0.1129, 0.3795, 0.392], ["Ge", 0.3601, 0.1224, 0.3924], ["Ge", 0.1243, 0.874, 0.3862], ["Ge", 0.3643, 0.626, 0.386], ["Ge", 0.6244, 0.378, 0.3832], ["Ge", 0.8681, 0.1256, 0.3856], ["Ge", 0.6156, 0.8756, 0.3866], ["Ge", 0.8767, 0.6322, 0.3784], ["Ge", 0.999, 0.2512, 0.3445], ["Ge", 0.2498, 0.9998, 0.3438], ["Ge", 0.0057, 0.7543, 0.3397], ["Ge", 0.2415, 0.4963, 0.3438], ["Ge", 0.4932, 0.2447, 0.3446], ["Ge", 0.7448, 0.9981, 0.3426], ["Ge", 0.4955, 0.748, 0.3432], ["Ge", 0.7502, 0.4993, 0.3408], ["Ge", 0.125, 0.125, 0.2995], ["Ge", 0.375, 0.375, 0.2995], ["Ge", 0.125, 0.625, 0.2995], ["Ge", 0.375, 0.875, 0.2995], ["Ge", 0.625, 0.125, 0.2995], ["Ge", 0.875, 0.375, 0.2995], ["Ge", 0.625, 0.625, 0.2995], ["Ge", 0.875, 0.875, 0.2995], ["Ge", 0.0, 0.0, 0.2567], ["Ge", 0.25, 0.25, 0.2567], ["Ge", 0.0, 0.5, 0.2567], ["Ge", 0.25, 0.75, 0.2567], ["Ge", 0.5, 0.0, 0.2567], ["Ge", 0.75, 0.25, 0.2567], ["Ge", 0.5, 0.5, 0.2567], ["Ge", 0.75, 0.75, 0.2567], ["Ge", 0.125, 0.375, 0.2139], ["Ge", 0.375, 0.125, 0.2139], ["Ge", 0.125, 0.875, 0.2139], ["Ge", 0.375, 0.625, 0.2139], ["Ge", 0.625, 0.375, 0.2139], ["Ge", 0.875, 0.125, 0.2139], ["Ge", 0.625, 0.875, 0.2139], ["Ge", 0.875, 0.625, 0.2139], ["Ge", 0.0, 0.25, 0.1712], ["Ge", 0.25, 0.0, 0.1712], ["Ge", 0.0, 0.75, 0.1712], ["Ge", 0.25, 0.5, 0.1712], ["Ge", 0.5, 0.25, 0.1712], ["Ge", 0.75, 0.0, 0.1712], ["Ge", 0.5, 0.75, 0.1712], ["Ge", 0.75, 0.5, 0.1712], ["Ge", 0.125, 0.125, 0.1284], ["Ge", 0.375, 0.375, 0.1284], ["Ge", 0.125, 0.625, 0.1284], ["Ge", 0.375, 0.875, 0.1284], ["Ge", 0.625, 0.125, 0.1284], ["Ge", 0.875, 0.375, 0.1284], ["Ge", 0.625, 0.625, 0.1284], ["Ge", 0.875, 0.875, 0.1284], ["Ge", 0.0023, 0.003, 0.0855], ["Ge", 0.2517, 0.2537, 0.082], ["Ge", 0.0031, 0.4968, 0.0839], ["Ge", 0.2526, 0.7511, 0.0838], ["Ge", 0.4996, 0.9979, 0.0853], ["Ge", 0.7582, 0.2459, 0.0855], ["Ge", 0.5003, 0.4951, 0.0853], ["Ge", 0.7517, 0.7483, 0.0867], ["Ge", 0.1102, 0.363, 0.0363], ["Ge", 0.3893, 0.1286, 0.0398], ["Ge", 0.133, 0.8896, 0.042], ["Ge", 0.3737, 0.6149, 0.0411], ["Ge", 0.6285, 0.3658, 0.0445], ["Ge", 0.8829, 0.1246, 0.0401], ["Ge", 0.6219, 0.8652, 0.0445], ["Ge", 0.8756, 0.6279, 0.0429], ["Ge", 0.0237, 0.2031, 0.9859], ["Ge", 0.2519, 0.0229, 0.9971], ["Ge", 0.012, 0.7527, 0.0038], ["Ge", 0.2193, 0.5197, 0.9997], ["Ge", 0.5508, 0.2174, 0.9972], ["Ge", 0.7423, 0.9958, 0.0055], ["Ge", 0.5243, 0.7154, 0.0013], ["Ge", 0.7389, 0.5051, 0.0056], ["O", 0.0236, 0.618, 0.5895], ["O", 0.2052, 0.8328, 0.7506], ["O", 0.4216, 0.123, 0.914], ["O", 0.8012, 0.4325, 0.9641], ["O", 0.1076, 0.1646, 0.8836], ["Ta", 0.9993, 0.2943, 0.8869], ["O", 0.298, 0.1483, 0.7482], ["O", 0.9892, 0.199, 0.7641], ["O", 0.4875, 0.8018, 0.822], ["O", 0.5045, 0.6108, 0.6621], ["O", 0.874, 0.8699, 0.4411], ["Si", 0.9351, 0.551, 0.6208], ["O", 0.6918, 0.3349, 0.7223], ["Si", 0.9963, 0.0641, 0.782], ["O", 0.0878, 0.8341, 0.6027], ["O", 0.7066, 0.4836, 0.662], ["Ta", 0.876, 0.7129, 0.7047], ["O", 0.7061, 0.947, 0.6495], ["O", 0.5006, 0.8519, 0.6888], ["Ta", 0.1396, 0.5368, 0.8329], ["O", 0.0994, 0.0468, 0.8156], ["O", 0.5678, 0.5389, 0.5861], ["O", 0.9898, 0.1834, 0.6152], ["Si", 0.4928, 0.8278, 0.7744], ["Si", 0.1134, 0.8905, 0.7179], ["O", 0.9975, 0.5325, 0.8014], ["O", 0.6204, 0.0459, 0.7208], ["O", 0.1928, 0.068, 0.6075], ["O", 0.1048, 0.3848, 0.8528], ["O", 0.5406, 0.2858, 0.9493], ["O", 0.33, 0.7811, 0.6344], ["O", 0.0168, 0.799, 0.9509], ["O", 0.8985, 0.5192, 0.4701], ["Ta", 0.3138, 0.3078, 0.7515], ["O", 0.0276, 0.7808, 0.7073], ["Si", 0.0264, 0.3013, 0.7331], ["O", 0.0384, 0.9891, 0.7424], ["Si", 0.6797, 0.2517, 0.5147], ["O", 0.2301, 0.2896, 0.4866], ["O", 0.1813, 0.9265, 0.6762], ["O", 0.6912, 0.2048, 0.8059], ["Si", 0.8028, 0.6036, 0.4933], ["Ta", 0.4646, 0.0894, 0.7325], ["O", 0.0444, 0.0819, 0.547], ["O", 0.723, 0.7234, 0.6775], ["O", 0.1707, 0.1502, 0.9841], ["O", 0.8786, 0.2055, 0.8641], ["O", 0.6769, 0.9832, 0.5732], ["Ta", 0.535, 0.5138, 0.5271], ["Si", 0.3593, 0.9961, 0.9076], ["O", 0.3072, 0.963, 0.952], ["O", 0.7054, 0.5381, 0.5194], ["O", 0.6204, 0.8175, 0.7548], ["O", 0.6345, 0.9747, 0.8367], ["Si", 0.0967, 0.1526, 0.5847], ["Ta", 0.4395, 0.4466, 0.8464], ["O", 0.3422, 0.3687, 0.8024], ["O", 0.4698, 0.9323, 0.4805], ["O", 0.4998, 0.2404, 0.7548], ["Ta", 0.9279, 0.9415, 0.9276], ["O", 0.0294, 0.8611, 0.527], ["O", 0.814, 0.2712, 0.6586], ["O", 0.3864, 0.1672, 0.5367], ["O", 0.6342, 0.1129, 0.5089], ["O", 0.0872, 0.6324, 0.8729], ["Si", 0.8938, 0.4988, 0.7712], ["O", 0.6438, 0.1678, 0.8854], ["O", 0.639, 0.7769, 0.8803], ["Ta", 0.303, 0.2942, 0.54], ["O", 0.1429, 0.6638, 0.9948], ["O", 0.4157, 0.1159, 0.6769], ["Ta", 0.6711, 0.8896, 0.7031], ["Si", 0.8686, 0.5106, 0.929], ["Si", 0.1291, 0.0372, 0.8635], ["Si", 0.5259, 0.2153, 0.9064], ["O", 0.4697, 0.6967, 0.5279], ["O", 0.1109, 0.627, 0.4479], ["O", 0.6014, 0.1272, 0.4315], ["Si", 0.7139, 0.8858, 0.6061], ["O", 0.8253, 0.8704, 0.7213], ["O", 0.3604, 0.2988, 0.6067], ["O", 0.5846, 0.3484, 0.5263], ["O", 0.4373, 0.959, 0.7661], ["O", 0.8075, 0.9014, 0.969], ["O", 0.9387, 0.4125, 0.7357], ["Si", 0.2621, 0.7024, 0.7516], ["O", 0.8074, 0.5912, 0.6029], ["O", 0.9817, 0.5736, 0.9466], ["O", 0.4644, 0.3136, 0.8761], ["O", 0.0115, 0.2998, 0.944], ["O", 0.157, 0.2708, 0.5686], ["O", 0.3011, 0.5291, 0.8554], ["O", 0.2649, 0.0025, 0.8713], ["Si", 0.9506, 0.2854, 0.6458], ["Ta", 0.4028, 0.7225, 0.6796], ["Ta", 0.655, 0.3359, 0.7777], ["O", 0.5143, 0.5372, 0.4706], ["O", 0.8449, 0.9998, 0.5197], ["O", 0.3968, 0.3565, 0.4324], ["Ta", 0.6516, 0.6107, 0.6263], ["O", 0.8139, 0.9842, 0.8892], ["O", 0.4648, 0.9142, 0.8913], ["Ta", 0.6106, 0.6551, 0.9161], ["O", 0.9688, 0.0734, 0.954], ["O", 0.0314, 0.2668, 0.6859], ["O", 0.8481, 0.6192, 0.7498], ["O", 0.7506, 0.2863, 0.4734], ["Ta", 0.9602, 0.759, 0.5658], ["O", 0.8703, 0.0397, 0.8045], ["O", 0.6438, 0.0988, 0.9824], ["O", 0.3621, 0.36, 0.6979], ["O", 0.53, 0.5488, 0.8836], ["O", 0.5857, 0.2933, 0.6527], ["O", 0.3079, 0.8832, 0.5627], ["O", 0.8493, 0.8438, 0.5954], ["O", 0.2676, 0.6489, 0.706], ["O", 0.9388, 0.6088, 0.6655], ["O", 0.2358, 0.5258, 0.9464], ["O", 0.4078, 0.7287, 0.7525], ["O", 0.5522, 0.4456, 0.8031], ["Ta", 0.2204, 0.905, 0.617], ["O", 0.7701, 0.2068, 0.5515], ["Ta", 0.3854, 0.8281, 0.5156], ["O", 0.7299, 0.6881, 0.4625], ["Si", 0.7355, 0.0685, 0.5402], ["O", 0.8939, 0.4303, 0.8903], ["O", 0.5033, 0.7442, 0.9494], ["O", 0.0308, 0.0301, 0.4705], ["O", 0.1552, 0.3495, 0.7471], ["O", 0.8764, 0.686, 0.5248], ["Si", 0.9871, 0.994, 0.5152], ["Si", 0.5558, 0.8739, 0.8574], ["O", 0.2158, 0.6181, 0.7862], ["Ta", 0.4243, 0.2706, 0.6545], ["O", 0.6338, 0.7685, 0.6043], ["Si", 0.7039, 0.3482, 0.6737], ["O", 0.2461, 0.7632, 0.9161], ["O", 0.7681, 0.6093, 0.9165], ["O", 0.9664, 0.4135, 0.6248], ["O", 0.2728, 0.7776, 0.4785], ["Ta", 0.1398, 0.6604, 0.9293], ["O", 0.6298, 0.6021, 0.9813], ["O", 0.0461, 0.9409, 0.8859], ["Ta", 0.7584, 0.09, 0.8475], ["O", 0.785, 0.4313, 0.7923], ["O", 0.3837, 0.4448, 0.5365]]}, "definitions": "The barrier for holes is the channel's valence edge less the insulator's, and that for electrons is the insulator's conduction edge less the channel's. By our own rule, the glass's valence edge passes over one filled level for every 20 anions, which in oxides usually puts it 0.2 to 0.7 eV under the highest, and with nitrogen can put it further. Its conduction edge passes over up to as many empty levels that are spread over fewer than ten atoms.", "run_times": ["r²SCAN and HSE06 on the channel's crystal in our DFT code (8 atoms): 44 s on 16 vCPUs (Intel Xeon).", "melt, quench and vibrations of the glass with PET-MAD, 6 runs (104 atoms): 1,718 to 2,191 s each on 4 vCPUs (AMD EPYC).", "r²SCAN relaxation of the glass in our DFT code, 6 runs (104 atoms): 182 to 539 s each on 16 vCPUs (AMD EPYC, Intel Xeon).", "levels of the glass in our DFT code, once with HSE06 and twice with dielectric-dependent PBE0, 6 runs (104 atoms): 229 to 577 s each on 16 vCPUs (AMD EPYC, Intel Xeon).", "melt and quench of the insulator on the channel with PET-MAD, 10 runs (234 atoms): 741 to 1,506 s each on 16 vCPUs (AMD EPYC, Intel Xeon).", "r²SCAN relaxation of the stack in our DFT code, 10 runs (234 atoms): 200 to 891 s each on 16 vCPUs (AMD EPYC, Intel Xeon)."]}